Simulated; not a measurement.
{"formula": "C8H10Br2N6O2Zn", "space_group": "P-1", "property": "relaxed structure and formation energy", "method": {"name": "r²SCAN+rVV10", "program": "dft", "known_error": "On molecular and organic crystals with hydrogen in our tests, none with a Hubbard U, it put 14 formation energies 0.1 eV per atom below their measured enthalpies, and made volumes 5% too small, on average. Its competing phases and elements may have used any of our builds. Put on one zero, their energies agreed within 0.13 meV per atom in nine of ten, but about one magnetic run in fifty ended in another state."}, "notes": ["The hull is built from a list of measured and predicted phases of these elements, in the same method. Most of those were relaxed by a learned potential and then loosely by DFT, which in a few left the potential's cell as it was.", "The formation energy leaves out zero-point energy, which matters with so much hydrogen, and in our tests those of compounds rich in N–H bonds lay 0.06 to 0.19 eV per atom below their measured enthalpies.", "The cohesive energy is relative to free atoms, and not to free molecules.", "An organic compound can lie far above the hull and still keep, since its bonds change only over high barriers.", "The groups are judged by their atoms' distances, and leave out bonds to metals.", "A label such as C1 counts that element's sites, in the structure's order.", "The formation energy is relative to hcp Zn, graphite, O₂ molecules, N₂ molecules, H₂ molecules and solid Br₂.", "Our list of phases has no other structure of this formula, so none was compared.", "In a crystal of molecules, the gap in r²SCAN+rVV10 was typically 35 to 45% narrower than by G₀W₀ in our tests."], "structure": {"cell": {"a": 7.087, "b": 7.805, "c": 11.916, "alpha": 86.42, "beta": 75.35, "gamma": 87.97}, "sites": [["Zn", "2i", 0.1362, 0.3581, 0.2463], ["C", "2i", 0.0023, 0.7896, 0.073], ["C", "2i", 0.0247, 0.718, 0.9636], ["C", "2i", 0.0631, 0.0299, 0.355], ["C", "2i", 0.1625, 0.1171, 0.8848], ["C", "2i", 0.2809, 0.1678, 0.0496], ["C", "2i", 0.285, 0.8173, 0.405], ["C", "2i", 0.3806, 0.1065, 0.358], ["C", "2i", 0.4264, 0.9347, 0.3899], ["O", "2i", 0.0984, 0.936, 0.6641], ["O", "2i", 0.4112, 0.1472, 0.1021], ["N", "2i", 0.1073, 0.8649, 0.3899], ["N", "2i", 0.1163, 0.262, 0.0944], ["N", "2i", 0.1856, 0.63, 0.916], ["N", "2i", 0.2024, 0.1509, 0.3419], ["N", "2i", 0.2994, 0.0952, 0.9454], ["N", "2i", 0.4868, 0.7734, 0.6553], ["H", "2i", 0.0065, 0.7732, 0.393], ["H", "2i", 0.1134, 0.7683, 0.1203], ["H", "2i", 0.1901, 0.0556, 0.803], ["H", "2i", 0.2016, 0.5753, 0.8391], ["H", "2i", 0.297, 0.6165, 0.9549], ["H", "2i", 0.3034, 0.6837, 0.4304], ["H", "2i", 0.3501, 0.8059, 0.6485], ["H", "2i", 0.4184, 0.0129, 0.9195], ["H", "2i", 0.4301, 0.0995, 0.5991], ["H", "2i", 0.4878, 0.3471, 0.3141], ["Br", "2i", 0.1456, 0.4828, 0.6468], ["Br", "2i", 0.3891, 0.5689, 0.1813]], "relaxed_in": "r²SCAN+rVV10", "before_relaxation": {"source": "a measured one from the Crystallography Open Database", "space_group": "P-1", "cell": {"a": 7.134, "b": 7.838, "c": 12.427, "alpha": 86.75, "beta": 75.2, "gamma": 87.45}, "sites": [["Zn", "2i", 0.1308, 0.3492, 0.2443], ["C", "2i", 0.0015, 0.7844, 0.0677], ["C", "2i", 0.0266, 0.7189, 0.9615], ["C", "2i", 0.0592, 0.023, 0.3506], ["C", "2i", 0.1632, 0.1267, 0.8895], ["C", "2i", 0.2755, 0.1643, 0.0505], ["C", "2i", 0.2763, 0.815, 0.4073], ["C", "2i", 0.3725, 0.0973, 0.3562], ["C", "2i", 0.4146, 0.9288, 0.3921], ["O", "2i", 0.0981, 0.9421, 0.6709], ["O", "2i", 0.402, 0.1403, 0.1017], ["N", "2i", 0.0996, 0.8618, 0.3891], ["N", "2i", 0.1105, 0.2588, 0.0954], ["N", "2i", 0.1882, 0.6336, 0.914], ["N", "2i", 0.199, 0.1425, 0.3371], ["N", "2i", 0.2973, 0.1009, 0.9478], ["N", "2i", 0.4946, 0.7853, 0.658], ["H", "2i", 0.0106, 0.7873, 0.4024], ["H", "2i", 0.0961, 0.7665, 0.1069], ["H", "2i", 0.1845, 0.0828, 0.8192], ["H", "2i", 0.2028, 0.5946, 0.8489], ["H", "2i", 0.2787, 0.6171, 0.9481], ["H", "2i", 0.2999, 0.7029, 0.4304], ["H", "2i", 0.3831, 0.8121, 0.6462], ["H", "2i", 0.4011, 0.0421, 0.9193], ["H", "2i", 0.465, 0.1014, 0.5953], ["H", "2i", 0.4803, 0.3177, 0.321], ["Br", "2i", 0.1503, 0.4904, 0.6524], ["Br", "2i", 0.3803, 0.5593, 0.1859]]}}, "values": {"formation_energy_eV_per_atom": -0.393, "energy_above_hull_meV_per_atom": 98, "cohesive_energy_eV_per_atom": 4.67, "band_gap_eV": 3.64, "gap_is_direct": false, "least_direct_gap_eV": 3.67, "density_g_per_cm3": 2.34, "volume_Å3_per_atom": 10.97, "magnetic_order": "none", "covalent_groups_of_non_metals_per_formula_unit": {"C4H5N3O": 2}, "dimensions_of_bonding": 0, "is_polar": false, "nearest_neighbours_Å": {"N–H": 1.01, "C–H": 1.08, "C–O": 1.24, "C–N": 1.32, "Zn–N": 2.03, "Zn–Br": 2.42}, "neighbours": {"Zn": "2 N at 2.03 and 2.04 Å (105° apart) and 2 Br at 2.42 and 2.43 Å [ZnN₂Br₂ tetrahedron, angles 103 to 117°]", "C1 and C8": "1 H at 1.08 Å and 2 C at 1.35 to 1.42 Å (C–C–C 118°)", "C2 and C7": "2 N at 1.32 to 1.36 Å and 1 C at 1.42 Å", "C3 and C5": "1 O at 1.24 Å and 2 N at 1.36 to 1.38 Å", "C4 and C6": "1 H at 1.08 Å, 1 N at 1.35 Å and 1 C at 1.35 Å (N–C–C 120°)", "O1 and O2": "1 C at 1.24 Å", "N1 and N5": "1 H at 1.02 to 1.04 Å and 2 C at 1.35 to 1.38 Å (C–N–C 122 to 123°)", "N2 and N4": "2 C at 1.35 to 1.36 Å (120° apart) and 1 Zn at 2.03 to 2.04 Å", "N3 and N6": "2 H at 1.01 Å (118 to 119° apart) and 1 C at 1.32 to 1.33 Å", "H1 and H10": "1 N at 1.01 to 1.02 Å, facing 1 Br at 2.43 to 2.47 Å (N–H···Br 157 to 161°)", "H2, H3, H6 and H9": "1 C at 1.08 Å", "H4": "1 N at 1.01 Å, facing 1 Br at 2.57 Å (N–H···Br 163°)", "H5": "1 N at 1.01 Å, facing 1 O at 2.75 Å (N–H···O 119°, beyond van der Waals contact)", "H7": "1 N at 1.01 Å, facing 1 O at 1.99 Å (N–H···O 161°)", "H8": "1 N at 1.04 Å, facing 1 O at 1.69 Å (N–H···O 169°)", "Br1 and Br2": "1 Zn at 2.42 to 2.43 Å"}, "lowest_mixture_of_other_formulas": [{"formula": "Zn(NH3)2Br2", "space_group": "Pnma", "share_of_atoms": 0.271, "formation_energy_eV_per_atom": -0.655, "structure_is_by_analogy": true}, {"formula": "C", "share_of_atoms": 0.246}, {"formula": "NH4CH2O2N", "space_group": "Ibam", "share_of_atoms": 0.217, "formation_energy_eV_per_atom": -0.731, "structure_is_from": "the Materials Project"}, {"formula": "NH4Br", "space_group": "P-43m", "share_of_atoms": 0.118, "formation_energy_eV_per_atom": -0.6, "structure_is_from": "the Materials Project"}, {"formula": "N2", "space_group": "P4_2/mnm", "share_of_atoms": 0.099, "formation_energy_eV_per_atom": -0.047, "structure_is_from": "the Materials Project"}, {"formula": "ZnCO3", "space_group": "R-3c", "share_of_atoms": 0.049, "formation_energy_eV_per_atom": -1.623, "structure_is_from": "the Materials Project"}], "energy_above_that_mixture_meV_per_atom": 98}, "measured": ["Measured at 293 K: a = 7.134 Å, b = 7.838 Å, c = 12.427 Å, α = 86.75°, β = 75.20° and γ = 87.45° (Karthikeyan et al., Acta Crystallographica E, 2010; COD 2228393). The relaxed volume is 5.1% smaller. In the measured cell, the relaxed fractional coordinates put every atom but H within 0.13 Å of its measured place, and every H within 0.30 Å. A measured place of H is often rough, above all where it was found with X-rays, which hardly see H and put it too near the atom that it is bonded to."], "notes_on_the_results": {"notes": ["DFT reaches this structure both by itself and after a learned potential has taken the relaxation's first steps. No distortion of lower symmetry was looked for, except any that an order of spins or orbitals brings, so the crystal may be unstable against one.", "Its volume ends 5% smaller than in the measured structure from which it began. The calculation leaves out thermal and zero-point expansion.", "The strongest bonds, judged by their lengths, form separate ZnC₈O₂N₆H₁₀Br₂ groups, and the shortest contact between those is O–H at 1.69 Å. Between atoms other than H it is O–N at 2.72 Å.", "No moments survive from a start with parallel spins.", "The band gap is indirect, from the zone-boundary point k = (0.5, 0, 0.5) to the zone-boundary point k = (0, 0, 0.5). The least direct gap lies at the zone-boundary point k = (0.5, 0, 0.5). Here k is in the reciprocal axes of the conventional cell."]}, "run_times": {"relaxation_and_ground_state": ["The learned potential PET-MAD, first guess at the structure, which DFT may not use (58 atoms): 41 s on 4 vCPUs (AMD EPYC).", "r²SCAN+rVV10 single point, 2 runs (58 atoms, 18 k-points, spin-polarised): 10 to 12 s each on 16 vCPUs (AMD EPYC).", "r²SCAN+rVV10 relaxation, 4 runs (58 atoms): from 16 s (12 k-points, 9 steps) to 92 s (18 k-points, 11 steps) on 16 vCPUs, summing to 2.9 min.", "r²SCAN+rVV10 single point with band energies, 3 runs (58 atoms, 18 k-points): from 8 s (bands at 15 k-points) to 51 s (bands at 96 k-points) on 16 vCPUs (AMD EPYC), summing to 78 s.", "Together these used 76 vCPU-minutes."]}}